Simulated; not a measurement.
{"material": "amorphous Ta₅₄Pb₂₅Zr₂₁ oxide", "nominal_atomic_percent": {"O": 66.89, "Pb": 8.28, "Ta": 17.88, "Zr": 6.95}, "how_its_cells_were_made": "The learned potential PET-MAD-S 1.6 cooled 6 melts of about 101 atoms (starting temperature 4300 to 4500 K) at 95 to 99 K/ps, with its pressure corrected to DFT's, to 45% of their starting temperature, and then to 300 K in a few ps. VASP, in r²SCAN+rVV10 without spin, then relaxed each glass's atoms and volume at 0 K. Springs kept the hot anions from pairing. So fast a quench leaves more disorder than a real glass has, and the composition may really crystallise or unmix.", "cell": "Number 3 of 6. One cell's values scatter about the glass's.", "atoms_in_the_cell": {"O": 67, "Pb": 8, "Ta": 18, "Zr": 7}, "structure": {"method": "A learned potential's quench, last relaxed in r²SCAN+rVV10 by our DFT code.", "cubic_cell_side_angstrom": 11.238, "positions_angstrom": {"O": [[8.01, 5.71, 5.64], [5.76, 6.83, 10.56], [0.56, 0.43, 9.82], [4.69, 0.22, 2.27], [8.91, 1.48, 5.75], [10.0, 7.41, 11.22], [3.78, 6.47, 9.08], [11.11, 9.75, 7.67], [9.26, 5.4, 3.22], [3.11, 8.65, 11.21], [5.49, 4.23, 9.49], [3.07, 2.87, 9.1], [5.08, 9.0, 8.94], [0.18, 9.48, 10.6], [5.83, 4.42, 0.8], [7.21, 10.63, 3.06], [6.53, 1.33, 7.51], [8.33, 3.48, 7.49], [4.96, 10.34, 6.04], [7.61, 6.04, 8.94], [5.41, 5.52, 7.09], [2.09, 5.15, 7.43], [9.95, 7.21, 7.37], [10.51, 4.68, 6.04], [7.19, 8.19, 7.26], [8.86, 10.92, 7.88], [4.33, 3.05, 6.69], [9.11, 10.75, 11.15], [2.42, 9.18, 6.43], [2.35, 5.8, 0.0], [9.79, 11.04, 2.83], [0.94, 3.87, 2.98], [0.53, 2.56, 8.25], [2.47, 1.79, 2.36], [3.93, 0.37, 7.86], [3.59, 9.5, 3.56], [8.83, 8.06, 5.05], [9.28, 8.93, 9.17], [8.27, 1.71, 3.14], [1.48, 0.49, 6.79], [3.94, 4.47, 4.18], [8.83, 7.71, 2.41], [8.41, 3.7, 10.28], [0.42, 6.32, 1.91], [2.95, 0.53, 10.52], [0.67, 8.54, 4.79], [10.51, 4.62, 0.51], [4.68, 8.01, 6.69], [7.07, 1.24, 1.0], [6.3, 8.02, 4.15], [7.99, 5.87, 0.61], [3.49, 1.43, 4.56], [10.01, 2.03, 0.71], [9.49, 1.49, 9.24], [1.18, 3.27, 11.13], [4.38, 6.6, 1.62], [1.89, 10.53, 1.54], [7.58, 10.23, 5.72], [10.64, 4.75, 8.67], [5.38, 2.94, 2.75], [1.28, 11.05, 4.21], [1.52, 3.23, 5.43], [3.09, 4.23, 1.91], [10.07, 10.4, 5.35], [6.37, 1.17, 4.72], [6.41, 5.62, 3.42], [2.39, 9.78, 8.97]], "Pb": [[2.72, 7.63, 4.79], [0.1, 7.45, 9.25], [11.09, 9.04, 2.73], [6.26, 4.16, 5.51], [10.13, 3.47, 4.06], [8.01, 8.43, 10.97], [3.77, 2.47, 0.09], [5.42, 9.15, 2.21]], "Ta": [[3.83, 6.95, 10.96], [8.33, 1.61, 7.56], [0.72, 4.0, 7.04], [10.1, 10.73, 9.44], [6.2, 1.28, 2.77], [4.98, 4.93, 2.38], [9.73, 6.19, 1.37], [2.78, 0.02, 3.13], [0.77, 10.2, 5.97], [8.89, 0.8, 1.36], [8.54, 0.08, 4.4], [1.24, 4.69, 1.18], [2.63, 3.14, 3.8], [8.04, 6.77, 3.99], [1.91, 10.21, 10.86], [6.18, 8.9, 5.8], [3.83, 9.68, 7.74], [7.02, 4.86, 10.49]], "Zr": [[4.91, 1.23, 6.2], [9.03, 5.44, 7.44], [3.97, 4.42, 8.14], [2.1, 1.17, 8.63], [10.51, 3.16, 10.14], [5.76, 7.04, 8.4], [9.17, 9.04, 6.91]]}}, "density": {"method": "The volume that VASP's r²SCAN+rVV10 gave after the learned potential's quench.", "known_error": "It was 4% from the measured density (root mean square) in 45 oxide glasses and dense films.", "g_per_cm3": 7.75}, "thermal_conductivity": {"method": "Calculated by the harmonic theory of Allen and Feldman, in r²SCAN+rVV10 without spin, by our plane-wave PAW DFT code. That relaxed the cell's atoms again at its volume, to 0.003 eV/Å, and found its force constants by perturbation theory, at 500 eV and Γ. They were interpolated to 4×4×4 wavevectors, with the long-ranged forces of the Born charges. A mode's diffusivity sums its couplings to the others by the heat flux, and we gave that sum's delta function a Gaussian's standard deviation of 1 meV, which is four spacings of the lower half of the modes. The modes have Bose–Einstein statistics, and the structure is frozen at every temperature. Anharmonicity, the long free paths of sound waves, any electrons' heat and a film's interfaces are left out.", "known_error": "It usually reads low, and it failed its check on films. For about 55 bulk oxide glasses at room temperature, it gave a median 0.8 of the measured value, and 0.65 to 1.1 for eight in ten. About a quarter of those were measured as diffusivities, which we multiplied by our own heat capacities. For 19 oxide and nitride films the median was 0.8 too, but that range was 0.5 to 1.6, and it predicted the changes between one laboratory's films no better than assuming none. In–Zn and In–Ga–Zn oxides read 0.45 to 0.75, and no oxide of Hf or Zr could be checked. Other temperatures are nearly unchecked, and the cold values can be much lower still, as Si₃N₄'s was at 100 K.", "at_300_k_w_per_m_k": 0.656, "along_x_y_and_z_at_300_k_w_per_m_k": [0.69, 0.621, 0.657], "by_temperature_w_per_m_k": {"100 K": 0.334, "150 K": 0.455, "200 K": 0.545, "250 K": 0.609, "300 K": 0.656, "400 K": 0.715, "500 K": 0.748, "600 K": 0.768}}, "dielectric_response": {"method": "Perturbation theory in r²SCAN+rVV10 by our DFT code, on a shifted 2×2×2 mesh, with the ions' part from the harmonic modes at Γ. One soft mode can dominate that part in a cell.", "known_error": "These weren't themselves checked against measurements. In 356 oxide cells both constants were a median 2% above those of a method in VASP, whose static constant erred by about 25% against measured oxides. That one was 1.6 to 1.8 times too high for five of nine films with much La or Zr, and only 0.4 to 0.6 of the four highest measured constants, those of Nb₂O₅, SrTa₂O₆, LaLuO₃ and a bismuth borate.", "electronic_dielectric_constant": 4.64, "static_dielectric_constant": 24.2, "mean_born_charges_e": {"O": -2.59, "Pb": 3.18, "Ta": 6.06, "Zr": 5.61}}, "run_times": ["r²SCAN+rVV10 relaxation, perturbation theory with a field and Allen–Feldman sums in our DFT code (100 atoms): 578 s on 16 vCPUs (AMD EPYC)."]}